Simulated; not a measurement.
{"formula": "TiNiCu", "space_group": "I4mm", "property": "relaxed structure and formation energy", "method": {"name": "r²SCAN", "program": "dft", "known_error": "On alloys and other crystals with few anions or none in our tests, it missed measured formation enthalpies by 0.05 eV per atom and volumes by 1.5% on average. Its competing phases and elements may have used one too. Put on one zero, their energies agreed within 0.13 meV per atom in nine of ten, but about one magnetic run in fifty ended in another state."}, "notes": ["A learned potential took the relaxation's first steps, and DFT finished it. No distortion of lower symmetry was looked for, except any that an order of spins or orbitals brings, so the crystal may be unstable against one.", "The hull is built from a list of measured and predicted phases of these elements, in the same method. Most of those were relaxed by a learned potential and then loosely by DFT, which in a few left the potential's cell as it was.", "In our tests the cohesive energies of 22 transition metals missed by 0.4 eV per atom on average, and a compound carries its elements' errors in proportion.", "The states at the Fermi level are averaged over about 0.1 eV.", "The formation energy is relative to ω-Ti (lower in r²SCAN than its usual form), ferromagnetic fcc Ni and fcc Cu.", "Our list of phases has no other structure of this formula, so none was compared.", "The relaxed crystal is itself among the listed phases, one from the Materials Project."], "values": {"formation_energy_eV_per_atom": -0.31, "energy_above_hull_meV_per_atom": 0, "cohesive_energy_eV_per_atom": 4.72, "band_gap_eV": 0.0, "states_at_fermi_level_per_eV_per_atom": 0.43, "unenhanced_sommerfeld_coefficient_mJ_per_K2_per_mol_of_atoms": 1.01, "density_g_per_cm3": 7.46, "volume_Å3_per_atom": 12.62, "magnetic_order": "none", "dimensions_of_bonding": 3, "is_polar": true, "nearest_neighbours_Å": {"Ti–Ni": 2.52, "Ti–Cu": 2.55}, "neighbours": {"Ti": "5 Ni (4 at 2.52 and 1 at 2.70 Å), 5 Cu (1 at 2.55 and 4 at 2.59 Å) and 4 Ti at 3.10 Å", "Ni": "5 Ti (4 at 2.52 and 1 at 2.70 Å) and 5 Cu (4 at 2.56 and 1 at 2.62 Å)", "Cu": "5 Ti (1 at 2.55 and 4 at 2.59 Å) and 5 Ni (4 at 2.56 and 1 at 2.62 Å)"}, "shortest_distances_of_other_pairs_Å": {"Ni–Ni": 3.1, "Cu–Cu": 3.1}, "lowest_mixture_of_other_formulas": [{"formula": "TiCu2", "space_group": "Cmcm", "share_of_atoms": 0.5, "formation_energy_eV_per_atom": -0.129, "structure_is_from": "the Materials Project"}, {"formula": "TiNi3", "space_group": "P6_3/mmc", "share_of_atoms": 0.333, "formation_energy_eV_per_atom": -0.465, "structure_is_from": "the Materials Project"}, {"formula": "TiNi", "space_group": "Cmcm", "share_of_atoms": 0.167, "formation_energy_eV_per_atom": -0.4, "structure_is_from": "the Materials Project"}], "energy_above_that_mixture_meV_per_atom": -23}, "structure": {"cell": {"a": 3.102, "c": 7.871}, "sites": [["Ti", "2a", 0, 0, 0], ["Ni", "2a", 0, 0, 0.3427], ["Cu", "2a", 0, 0, 0.6754]], "relaxed_in": "r²SCAN", "before_relaxation": {"source": "a calculated one from the Materials Project", "space_group": "I4mm", "cell": {"a": 3.104, "c": 7.86}, "sites": [["Ti", "2a", 0, 0, 0], ["Ni", "2a", 0, 0, 0.3424], ["Cu", "2a", 0, 0, 0.675]]}}, "notes_on_the_results": {"notes": ["No lower state came from starting with parallel or opposed spins."]}, "run_times": {"relaxation_and_ground_state": ["r²SCAN single point, 9 runs: from 3 s (3 atoms, 864 k-points, light settings) to 41 s (6 atoms, 432 k-points, spin-polarised, light settings) on 4 vCPUs, summing to 2.0 min.", "r²SCAN relaxation (3 atoms, 972 k-points, 5 steps): 12 s on 4 vCPUs (Intel Xeon Platinum 8488C).", "r²SCAN relaxation (3 atoms, 5,400 k-points, 4 steps): 10 s on 16 vCPUs (AMD EPYC).", "r²SCAN single point with band energies (3 atoms, 1,125 k-points, bands at 460 k-points): 14 s on 4 vCPUs (Intel Xeon 6975P-C).", "Together these used 12 vCPU-minutes."]}}